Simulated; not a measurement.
{"formula": "FeAl", "space_group": "Imma", "property": "optical response and colour of a metal", "method": {"name": "r²SCAN", "program": "dft", "known_error": "In our tests on 21 metals, its reflectance near 633 nm missed the measured one by 4 percentage points in the median, but by 19 to 28 in copper, TiN and AuAl₂, and in an earlier test by 38 in VN."}, "notes": ["The spectrum is that of independent particles, without local fields or spin–orbit coupling. The free electrons' damping isn't calculated, but taken as 0.1 eV. The transitions between bands are smeared by 0.1 eV, and their lifetimes, which would smooth peaks and dips, are left out.", "A reflectance is a flat surface's at normal incidence, and the colour is that of its mirror reflection in daylight. They and ε are means over polarisations. The film is free-standing and has that mean ε, and the sunlight is AM1.5G. The sphere is far smaller than the wavelength, and a value for a range is a mean over photon energy.", "These are the figures of the magnetic order that is given, and can change much with that order. The plasma energy and colour can be far off if the moments are false. Its magnetic order, with its orbitals, has less symmetry than the structure, and so adds to any difference between polarisations. Domains, or warmth, would average that part out.", "The lowest plasmon is taken as the first energy at which ε₁ rises through zero with an ε₂ under 2, or under 5 if that zero is sharp. The strongest peak of energy loss can lie far higher. Over 8 eV ε₁ often grazes zero, so the plasmon can be many eV wide, and another zero could have counted. Its energy hasn't been tested against measurement.", "The remaining notes are on the crystal's structure and ground state.", "r²SCAN puts the magnetic metals Cr, Fe and Co too low in energy beside many of their compounds, so one that has been made can seem unstable, most of all where that element is among its competing phases.", "A non-collinear magnetic order, of which none was calculated, may be lower.", "r²SCAN can give a metal moments that are too large, or that the real one lacks, and can choose the wrong order."], "caution": "The crystal's structure or ground state is in some doubt; see the notes after the results.", "structure": {"cell": {"a": 3.106, "b": 4.005, "c": 8.205}, "sites": [["Fe", "4e", 0, 0.25, 0.1391], ["Al", "4e", 0, 0.25, 0.6141]], "relaxed_in": "r²SCAN", "starting_structure": "a calculated one from the Alexandria database"}, "values": {"unscreened_plasma_energy_of_free_electrons_eV": 2.67, "polarisation_of_plasmon_and_onset": "along a", "lowest_plasmon_eV": 18.62, "interband_onset_eV": null, "reflectance_percent": {"450 nm": 45, "550 nm": 46, "633 nm": 47, "650 nm": 49}, "permittivity_at_633_nm": {"ε1": 2.8, "ε2": 15}, "interband_ε2": {"0.5 eV": 51, "0.75 eV": 42, "1 eV": 43, "1.25 eV": 31, "1.5 eV": 23, "2 eV": 15, "3 eV": 13, "5 eV": 13}, "colour_CIELAB": {"L*": 74, "a*": 0, "b*": 1, "C*": 1}, "sunlight_absorbed_by_an_opaque_piece_percent": 47, "daylight_through_a_10_nm_film_percent": 28, "width_of_hyperbolic_range_eV": null, "absorption_of_a_small_sphere_in_water_um2_per_um3": {"400 to 700 nm": 14, "700 to 1350 nm": 5.2}, "mean_interband_ε2_from_800_to_2500_nm": 38}, "ground_state": {"method": "r²SCAN", "program": "dft", "energy_above_hull_meV_per_atom": 4, "magnetic_order": "antiferromagnetic"}, "notes_on_the_results": {"notes": ["The free electrons' plasma energy is 2.67 eV (2.7 along a, 2.6 along b and 2.6 along c). The plasmon is given for light polarised along a, where the crystal conducts best. That polarisation's ε₁ first rises through zero at 0.35 eV, but with an ε₂ of 72 that is too damped to count as a plasmon. The lowest zero that is sharp, or has little loss, is the plasmon at 18.62 eV.", "For light polarised along a, the ε₂ of the transitions between bands is already over 1 at 0.3 eV, the lowest energy that is looked at, so no onset is given. A clear window, in which it stays under 1 just above the plasmon, is looked for only where the plasmon lies under 5 eV.", "At 633 nm, by axis, ε is 1.2 + 13i along a, −0.68 + 18i along b and 8.0 + 15i along c. Depending on the polarisation, it reflects 45% along a, 52% along b and 44% along c, a contrast of 8 points.", "The absorption of a small sphere of it in water has no strong, clear peak between 0.5 and 5 eV, but rises to 39 μm² per μm³ by 5 eV. The sphere's plasmon needs ε₁ near −3.5 and a small ε₂.", "From 1.05 eV to 2.00 eV, ε₁ is negative for one polarisation and positive for another, and that is the widest of several such stretches. But to count as hyperbolic it has to be larger in size than ε₂ in both, and no such range is 0.05 eV wide. Within that stretch it comes nearest at 1.40 eV, where ε is −8.7 + 23i along a, 2.3 + 36i along b and 5.3 + 18i along c.", "The order of its spins splits polarisations that the structure makes alike, so its contrast between polarisations and any hyperbolic range may owe something to that order, and aren't given as values.", "The remaining notes are on the crystal's structure and ground state.", "In its magnetic order, a distortion strains the crystal by up to 1.0%, which is averaged out in the structure that is given."]}, "run_times": {"this_property": ["r²SCAN single point with independent-particle optics (8 atoms, 2,304 k-points, 92 bands, k·p interpolation between the k-points, spin-polarised): 2.4 min on 16 vCPUs (AMD EPYC)."]}}